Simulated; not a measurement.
{"formula": "BaAmF5", "space_group": "C2/c", "property": "band gap", "method": {"name": "HSE06, without phonons or spin–orbit coupling", "program": "our DFT code", "known_error": "We have no test on such magnets, and in our tests on four magnetic dioxides of actinides HSE06 missed the measured gap by 0.3 eV on average."}, "notes": ["With americium this gap may depend on the code: in our one test, of its diiodide, VASP's was 0.4 eV narrower than our DFT code's.", "HSE06's band edges were sought on its k-mesh, at points where the ground state's bands lie at or near their edges, and where its own levels pointed to a narrower gap. So a place that symmetry doesn't fix is usually taken from those bands, and is only rough.", "Spin–orbit coupling, which is left out, splits a partly filled f shell, and may change this gap markedly.", "Coordinates of k are in the reciprocal axes of the conventional cell.", "The remaining notes are on the crystal's structure and ground state.", "One compound that might be among its lowest competing phases, Ba₄Am₃F₁₇ (structure by analogy, space group P1, with 48 atoms in its primitive cell), went uncalculated, so the energy above the hull may be too low.", "Nearly all the compounds of Am from which the hull is built are copies of like elements' compounds, so a missing competing phase is likelier than usual.", "A partly filled 5f shell has several states in r²SCAN, and a calculation can end in one that is up to 0.1 eV per atom above the lowest, with another gap and another ranking of the magnetic orders. In our tests against measurement, r²SCAN bound trivalent americium too weakly, by about 0.8 eV for each Am atom, and tetravalent by 0.4. So it can make americium divalent where it really isn't.", "The ground state's moments on americium are the spins alone, without the orbital moments that spin–orbit coupling brings. In trivalent americium, the usual kind, the orbital moment cancels the spin, so americium may really have no moment.", "r²SCAN puts the filled 5f levels of americium too high and the empty ones too low, so the real gap may be much wider than r²SCAN's, as it was by 1.5 to 2 eV in our tests of three dioxides.", "r²SCAN can choose the wrong magnetic order, or give one to a crystal that really has none."], "values": {"band_gap_eV": 3.79, "gap_type": "indirect", "valence_top_at": "near k = (0.33, 0, 0.33)", "conduction_bottom_at": "zone-boundary point k = (0, 1, 0.5)", "least_direct_gap_eV": 3.82, "least_direct_gap_at": "zone-boundary point k = (0, 1, 0.5)", "band_gap_with_spin_orbit_eV": null}, "structure": {"cell": {"a": 4.506, "b": 16.578, "c": 6.026, "beta": 92.91}, "sites": [["Ba", "4e", 0, 0.176, 0.25], ["Am", "4e", 0, 0.4254, 0.25], ["F", "4e", 0, 0.8797, 0.25], ["F", "8f", 0.0133, 0.3121, 0.0061], ["F", "8f", 0.2273, 0.4606, 0.6007]], "relaxed_in": "r²SCAN", "starting_structure": "a guess, made by putting other elements into another crystal's structure, with its cell estimated from like compounds, by learned potentials and a fit to DFT's volumes"}, "ground_state": {"method": "r²SCAN", "program": "our DFT code", "energy_above_hull_meV_per_atom": 0, "band_gap_eV": 0.9, "band_gap_with_spin_orbit_eV": 0.54, "magnetic_order": "antiferromagnetic"}, "notes_on_the_results": {"notes": ["HSE06 with spin–orbit coupling isn't set up here for magnets. The change that the coupling makes in r²SCAN would leave a gap of 3.43 eV, but what it does to this partly filled shell there needn't hold in HSE06."]}, "run_times": {"this_property": ["Our DFT code, HSE06 single point with band energies, 2 runs (14 atoms, 36 k-points, bands at 4 k-points, spin-polarised): 1.8 min each on 16 vCPUs (AMD EPYC).", "Our DFT code, PBEsol+U single point, 2 runs (14 atoms, 15 k-points, spin-polarised): 25 to 28 s each on 4 vCPUs (Intel Xeon).", "Our DFT code, PBEsol+U search for the lowest filling of the orbitals (14 atoms, 15 k-points, spin-polarised, light settings): 47 s on 4 vCPUs (Intel Xeon).", "Together these used 65 vCPU-minutes."]}}